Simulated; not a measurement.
{"formula": "KTl2CeOF5", "space_group": "I4mm", "property": "effective masses", "method": {"name": "r²SCAN without spin–orbit coupling or phonons, as the bare bands' conductivity masses, averaged over each edge's carriers at 300 K", "program": "The DFT code and BoltzTraP2 26.3.1"}, "notes": ["A carrier's mass is the harmonic mean over directions.", "The distance to the next band is the least at one k-point, among the states within 0.1 eV of the edge.", "Spin–orbit coupling on its heavy atoms can change the masses markedly.", "Values are capped at 50 mₑ. A heavier mass is only rough, and the interpolation's noise can make it far too light.", "Coordinates of k are in the reciprocal axes of the conventional cell.", "The remaining notes are on the crystal's structure and ground state.", "The gap of a halide in r²SCAN is typically 25 to 35% too narrow, by our tests.", "With spin–orbit coupling a gap in r²SCAN is usually too narrow, so it needn't be nearer the real one than the gap without."], "caution": "Some of these results are doubtful; see the notes after them.", "structure": {"cell": {"a": 6.661, "c": 9.446}, "sites": [["K", "2a", 0, 0, 0], ["Tl", "4b", 0, 0.5, 0.2081], ["Ce", "2a", 0, 0, 0.4932], ["O", "2a", 0, 0, 0.2903], ["F", "2a", 0, 0, 0.7321], ["F", "8c", 0.2364, 0.2364, 0.5408]], "relaxed_in": "r²SCAN", "starting_structure": "a calculated one from the Alexandria database"}, "values": {"electron_mass_mₑ": "over 50", "electron_masses_by_direction_mₑ": {"in the ab plane": "over 50", "along c": "over 50"}, "electron_density_of_states_mass_mₑ": "over 50", "conduction_bottom_at": "zone-boundary point k = (0.5, 0, 0.5)", "distance_to_the_next_conduction_band_eV": 0.09, "hole_mass_mₑ": 6.3, "hole_masses_by_direction_mₑ": {"in the ab plane": 43, "along c": 2.3}, "hole_density_of_states_mass_mₑ": 9.4, "effective_density_of_valence_states_at_300_K_per_cm3": 7.2e+20, "valence_top_at": "zone-boundary point k = (0, 0, 1)", "distance_to_the_next_valence_band_eV": 0.29}, "ground_state": {"method": "r²SCAN", "program": "dft", "energy_above_hull_meV_per_atom": 116, "magnetic_order": "none"}, "notes_on_the_results": {"notes": ["The conduction band comes within 0.02 eV of its bottom at the zone-boundary point k = (0, 0, 1) too.", "Electrons, whose edge lies at the zone-boundary point k = (0.5, 0, 0.5): 1400 mₑ in the ab plane and 3800 along c, with a harmonic mean of 1800. Their band comes within 0.02 eV of that edge at the zone-boundary point k = (0, 0, 1), where the gap counts as direct. Their density-of-states mass, with all bands and valleys, is 51 mₑ. At the edge's own wavevector, the next band lies 0.09 eV higher. Among the states within 0.1 eV of the edge, that vertical distance is no smaller.", "The conduction band may be cerium's 4f, which r²SCAN misplaces."], "on_the_method": {"known_error": "We have no test on bands as narrow as its electrons' and holes', whose masses depend strongly on the functional, and whose real carriers often hop as small polarons."}}, "run_times": {"this_property": ["r²SCAN single point with band energies, 2 runs (10 atoms, 75 k-points): 17 s (bands at 37 k-points) and 20 s (bands at 30 k-points) on 4 vCPUs (Intel Xeon).", "r²SCAN single point with band energies, 3 runs (10 atoms, 75 k-points): from 19 s (bands at 169 k-points) to 29 s (bands at 320 k-points) on 16 vCPUs (Intel Xeon), summing to 72 s.", "BoltzTraP2, band interpolation and Boltzmann transport (10 atoms, 7 bands, 196 irreducible k-points): 5 s on 4 vCPUs (AMD EPYC).", "Together these used 22 vCPU-minutes."]}}